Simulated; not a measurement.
{"formula": "As2O3", "space_group": "P2_1/c", "property": "the gap in a hybrid made for molecules, with unscreened exchange at long range", "method": {"name": "a long-range corrected hybrid, starting from the crystal as relaxed in r²SCAN+rVV10", "program": "dft", "settings": {"hybrid": "CAM-B3LYP"}, "run_in": "CAM-B3LYP", "as_run": ["The DFT code calculated the crystal as relaxed in r²SCAN+rVV10, with no atom moved, in CAM-B3LYP, which has 19% exact exchange at short range and 65% at long range, with parameters fitted to molecules."], "in_general": "CAM-B3LYP (Yanai et al., 2004) and LC-ωPBE (Vydrov and Scuseria, 2006) lack a crystal's screening. Spin–orbit coupling and zero-point motion are left out. Allowing for those, in our tests CAM-B3LYP's gaps were 1 to 3 eV too wide in semiconductors and main-group oxides, and LC-ωPBE's 4 to 5, reaching 5 and 7 with partly filled d shells. CAM-B3LYP was within about 1 eV in alkali halides and alkaline-earth fluorides. The DFT code gives the levels and the moments. Our own scripts find the band edges, taking levels between the k-mesh's points from a like hybrid of shorter range."}, "notes": ["The DFT code calculated the crystal as relaxed in r²SCAN+rVV10, with no atom moved, in CAM-B3LYP, which has 19% exact exchange at short range and 65% at long range, with parameters fitted to molecules."], "values": {"band_gap_by_CAM-B3LYP_in_eV": 8.1}, "structure": {"cell": {"a": 4.525, "b": 12.846, "c": 6.68, "beta": 127.92}, "sites": [["As", "4e", 0.1551, 0.1481, 0.1493], ["As", "4e", 0.2852, 0.099, 0.7412], ["O", "4e", -0.0005, 0.5998, 0.6564], ["O", "4e", 0.1408, 0.2177, 0.5678], ["O", "4e", 0.313, 0.6399, 0.4491]], "relaxed_in": "r²SCAN+rVV10", "starting_structure": "a measured one from the Crystallography Open Database"}, "notes_on_the_results": {"notes": ["Band gap (CAM-B3LYP): 8.10 eV, indirect, from a point near k = (0.08, 0, 0.09) to a point near k = (0.37, 0, −0.62). The least direct gap is 8.32 eV, at a point near k = (0.32, 0, −0.6). r²SCAN+rVV10's own gap is 4.20 eV, and its least direct gap is 4.36 eV. Here k is in the reciprocal axes of the conventional cell."]}, "run_times": {"this_calculation": ["CAM-B3LYP single point (20 atoms, 16 k-points): 35 s on 16 vCPUs (AMD EPYC).", "The DFT code, double-range-separated hybrid single point with band energies (20 atoms, 16 k-points, bands at 9 k-points): 85 s on 16 vCPUs (AMD EPYC).", "Together these used 32 vCPU-minutes."]}}